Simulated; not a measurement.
{"formula": "NaCeP2O7", "space_group": "Pnma", "property": "Bader charges", "method": {"name": "r²SCAN+U (U = 1 eV on Ce), with Bader's analysis of the density", "program": "our DFT code", "known_error": "In our tests on over 100 crystals, our DFT code's and VASP's mean charges of an element differed by 0.01 e in the median, and by about 0.3 e at most, in perchlorates, where our DFT code's match a calculation with all the electrons."}, "notes": ["Sites are numbered by element in the order of the structure's list, and are given only where an element's atoms differ by 0.05 e or more.", "A Bader charge is not an oxidation state: in a salt it's usually smaller, and in an alloy it also counts how the atoms share the space.", "Our own script averages the atoms' charges, and gives any maximum of the density on a bond between two like atoms of a non-metal or metalloid to those atoms.", "The remaining notes are on the crystal's structure and ground state.", "In our tests on UO₂, CeO₂ and CeF₃, the gap in r²SCAN+U was about 1 to 3 eV too narrow (against the measured gaps in Chen and Kaltsoyannis, J. Phys. Chem. C 126, 11426, 2022; Lukens et al., Chemical Science, 2023; and Itoh et al., Journal of Luminescence, 2009).", "r²SCAN+U can choose the wrong magnetic order, or give one to a crystal that really has none."], "caution": "The crystal's structure or ground state is in some doubt; see the notes after the results.", "structure": {"cell": {"a": 8.594, "b": 5.3, "c": 12.707}, "sites": [["Na", "4c", 0.1183, 0.25, 0.0781], ["Ce", "4c", 0.1845, 0.25, 0.7635], ["P", "4c", 0.0142, 0.25, 0.3184], ["P", "4c", 0.2649, 0.25, 0.4671], ["O", "4c", 0.0824, 0.25, 0.4357], ["O", "4c", 0.2655, 0.25, 0.5859], ["O", "4c", 0.3394, 0.25, 0.1767], ["O", "8d", 0.0704, 0.0077, 0.2652], ["O", "8d", 0.1608, 0.5136, 0.9217]], "relaxed_in": "r²SCAN+U (U = 1 eV on Ce)", "starting_structure": "a calculated one from the Materials Project"}, "values": {"mean_charges_e": {"Na": 0.91, "Ce": 2.33, "P": 3.87, "O": -1.57}, "charges_of_unlike_sites_e": {"O1": -1.61, "O2": -1.56, "O3": -1.57, "O4": -1.55, "O5": -1.57}, "mean_basin_volumes_Å3": {"Na": 8.6, "Ce": 17.6, "P": 2.8, "O": 16.0}}, "ground_state": {"method": "r²SCAN+U", "program": "our DFT code", "energy_above_hull_meV_per_atom": 1, "magnetic_order": "ferromagnetic", "kind_of_order_is_decided_in_this_method": false}, "notes_on_the_results": {"notes": ["The remaining notes are on the crystal's structure and ground state.", "The magnetic order is undecided, since the lowest states are too close to rank with confidence.", "The gap depends on the order: in r²SCAN+U and on the same k-points, another state, with opposed spins and no net moment, has a gap that is 0.07 eV wider."]}, "run_times": {"this_property": ["Our DFT code, r²SCAN+U single point with Bader charges (44 atoms, 60 k-points, spin-polarised): 1.9 min on 16 vCPUs (AMD EPYC)."]}}